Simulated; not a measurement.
{"formula": "NbN", "space_group": "P-6m2", "property": "phonon spectrum", "method": {"name": "harmonic phonons by finite displacements in r²SCAN", "program": "The DFT code for the forces and phonopy 4.13 for the interpolation, with our own scripts for the force constants and sums", "known_error": "In our tests on crystals that r²SCAN makes metals without moments, the entropy at 298 K was typically 2% from the measured one and at worst 13% too low (13 crystals), the highest optical frequency at Γ, without any longitudinal shift, typically 4% and at worst 14% (14), and the zone's boundary wasn't tested."}, "notes": ["The force constants are from frozen waves at 12 distinct wavevectors, on a superlattice that is at least 11 Å across.", "The electrons are smeared by 0.15 eV, which weakens any anomaly that comes from the Fermi surface.", "The sums over the modes are given whether or not the crystal survives to each temperature, and leave out anharmonicity, thermal expansion and the electrons' part.", "The k-points can move a metal's low modes far: in our tests a denser mesh raised one by half in one metal, and made a large imaginary one real in another.", "An instability that the Fermi surface causes between the calculated wavevectors could be missed, as could a weak one to a uniform strain.", "The Debye temperature is that of a Debye spectrum with the same mean frequency, and can lie far from the usual one, which rests on the sound waves.", "The dispersion's lines are in the reciprocal axes of the conventional cell, and run from Γ up to the wave that doubles the primitive cell. A point with * is interpolated, which is least sure for the lowest branches, and can make a real mode imaginary.", "The remaining notes are on the crystal's structure and ground state.", "A real form can lie above another if it is made at high pressure or temperature. DFT can also misrank two forms, as r²SCAN puts rutile above anatase, and hcp Co above bcc."], "values": {"has_imaginary_modes": false, "highest_frequency_cm-1": 623, "optical_frequencies_at_gamma_cm-1": [521, 521, 534], "frequencies_at_zone_boundary_cm-1": {"A": [204, 204, 389, 463, 463, 615], "M": [233, 237, 358, 498, 527, 565], "L": [266, 316, 329, 526, 569, 578]}, "dispersion_cm-1": {"(ζ, 0, 0)": {"ζ = 0": [0, 0, 0, 521, 521, 534], "ζ = 1/8*": [82, 85, 143, 523, 534, 539], "ζ = 1/4": [157, 161, 259, 520, 532, 565], "ζ = 3/8*": [212, 216, 333, 507, 529, 570], "ζ = 1/2": [233, 237, 358, 498, 527, 565]}, "(ζ, ζ, 0)": {"ζ = 0": [0, 0, 0, 521, 521, 534], "ζ = 1/6*": [182, 186, 282, 529, 531, 561], "ζ = 1/4": [238, 257, 333, 527, 531, 552], "ζ = 1/3*": [256, 292, 330, 524, 534, 547], "ζ = 1/2": [233, 237, 358, 498, 527, 565]}, "(0, 0, ζ)": {"ζ = 0": [0, 0, 0, 521, 521, 534], "ζ = 1/8*": [76, 76, 146, 514, 514, 565], "ζ = 1/4": [141, 141, 267, 496, 496, 611], "ζ = 3/8*": [187, 187, 354, 474, 474, 622], "ζ = 1/2": [204, 204, 389, 463, 463, 615]}}, "density_of_states": {"bin_width_cm-1": 40, "percent_of_modes": [0, 0, 1, 2, 4, 9, 14, 10, 10, 1, 0, 1, 10, 27, 12, 1]}, "mean_frequency_cm-1": 402, "mean_frequency_by_element_cm-1": {"Nb": 276, "N": 529}, "debye_temperature_of_the_mean_frequency_K": 772, "widest_gap_cm-1": 74, "branch_groups": [{"branches": 3, "range_cm-1": [0, 389], "kinetic_energy_percent": {"Nb": 96}}, {"branches": 3, "range_cm-1": [463, 623], "kinetic_energy_percent": {"N": 96}}], "zero_point_energy_meV_per_atom": 74.8, "vibrational_free_energy_meV_per_atom": {"50 K": 75, "100 K": 74, "200 K": 69, "298 K": 58, "600 K": -11, "1000 K": -158}, "vibrational_entropy_J_per_K_mol_atoms": {"50 K": 0.2, "100 K": 1.8, "200 K": 7.9, "298 K": 14.2, "600 K": 28.9, "1000 K": 40.9}, "isochoric_heat_capacity_J_per_K_mol_atoms": {"50 K": 0.7, "100 K": 4.8, "200 K": 13.3, "298 K": 18.1, "600 K": 22.9, "1000 K": 24.2}, "isochoric_specific_heat_at_298_K_J_per_g_K": 0.34, "mean_on_site_force_constant_N_per_m": {"Nb": 448, "N": 234}, "rms_displacement_along_one_axis_at_298_K_Å": {"Nb": 0.039, "N": 0.056}, "rms_displacement_along_one_axis_at_0_K_Å": {"Nb": 0.027, "N": 0.049}, "rms_displacement_by_axis_at_298_K_Å": {"Nb": {"c": 0.037, "perpendicular to c": 0.04}, "N": {"c": 0.055, "perpendicular to c": 0.057}}}, "measured": ["Measured on NbN (hexagonal epsilon-NbN, P63/mmc): Debye temperature 738 K (ceramic, 300 K, from elastic constants, ultrasonic interferometry).", "Measured on NbN (phase not stated): Debye temperature 309 K.", "Measured on NbN (phase not stated): heat capacity 43.35 J/(mol K) (298 K).", "Measured on NbN (phase not stated): heat capacity 38.99 J/(mol K) (298.15 K).", "Measured on NbN (phase not stated): standard entropy 34.52 J/(mol K) (298 K).", "Measured on NbN (phase not stated): standard entropy 8.25 cal/(mol K) (298 K).", "Measured on NbN (phase not stated): standard entropy 34.5 J/(mol K) (298 K)."], "structure": {"cell": {"a": 2.953, "c": 2.877}, "sites": [["Nb", "1a", 0, 0, 0], ["N", "1d", "1/3", "2/3", 0.5]], "relaxed_in": "r²SCAN", "starting_structure": "a calculated one from the Materials Project"}, "ground_state": {"method": "r²SCAN", "program": "dft", "energy_above_hull_meV_per_atom": 6, "magnetic_order": "none"}, "notes_on_the_results": {"notes": ["The zone's boundary is listed only where a wave doubles the cell. The softest mode there has 100% of its kinetic energy on Nb, and moves the atoms mostly perpendicular to c. Nb moves furthest.", "The remaining notes are on the crystal's structure and ground state.", "The crystal lies 6 meV per atom above another structure of this formula, one built by analogy with a form of TaN, in space group P-62m."]}, "run_times": {"this_property": ["r²SCAN single point (2 atoms, 24×24×24 k-mesh): 8 s on 4 vCPUs (AMD EPYC).", "r²SCAN single point, 28 runs: from 11 s (2 atoms, 24×24×24 k-mesh) to 87 s (8 atoms, 3,456 k-points) on 16 vCPUs, summing to 17 min.", "phonopy, phonon spectrum and thermal properties from given force constants (2 atoms): 2 s on 4 vCPUs (AMD EPYC).", "phonopy, phonon density of states from given force constants (2 atoms): 2 s on 4 vCPUs (AMD EPYC).", "phonopy, phonon dispersion from given force constants (2 atoms): 2 s on 4 vCPUs (AMD EPYC).", "Together these used 4.6 vCPU-hours."]}}